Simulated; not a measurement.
{"formula": "Sc2Co2Sn", "space_group": "Cmmm", "property": "magnetic ground state among collinear orders", "method": {"name": "r²SCAN", "program": "dft", "known_error": "On metals of V to Ni other than oxides and halides in our tests, it told rightly whether a magnet has a net moment or is an antiferromagnet in 82 of 96, made strong magnets' net moments 14% too large on average, and gave moments to 13 of 22 that have no magnetic order. Its competing phases and elements may have used any of our builds. Put on one zero, their energies agreed within 0.13 meV per atom in nine of ten, but about one magnetic run in fifty ended in another state."}, "notes": ["The moments are spins alone, and a site's is that within a sphere whose radius is about 0.4 of its atom's shortest bond.", "The values with spin–orbit coupling rest on a further run, with no atom moved and the spins started along c. All the others leave it out.", "Moments that are too large can reverse the polarisation's sign, as they do in iron.", "r²SCAN puts the magnetic metals Cr, Fe and Co too low in energy beside many of their compounds, so one that has been made can seem unstable, most of all where that element is among its competing phases.", "In our tests r²SCAN made most magnetic metals' net moments too large, a few by over half. A weak moment can be several times too large, and even a large one may not be real."], "caution": "Some of these results are doubtful; see the notes after them.", "structure": {"cell": {"a": 3.708, "b": 13.7, "c": 3.45}, "sites": [["Sc", "4i", 0, 0.1361, 0], ["Co", "4j", 0, 0.3015, 0.5], ["Sn", "2c", 0.5, 0, 0.5]], "relaxed_in": "r²SCAN", "starting_structure": "a calculated one from the Alexandria database"}, "values": {"magnetic_order": "ferromagnetic", "kind_of_order_is_decided_in_this_method": false, "net_moment_μB_per_formula_unit": 1.82, "magnetisation_T": 0.24, "site_moments_μB": {"Sc": -0.2, "Co": 1.34}, "spin_polarisation_at_fermi_level_percent": -5, "with_spin_orbit": {"sizes_of_spin_moments_μB": {"Sc": 0.2, "Co": 1.33}, "net_spin_moment_μB_per_formula_unit": 1.78}, "without_it_on_the_same_k_points": {"sizes_of_spin_moments_μB": {"Sc": 0.2, "Co": 1.33}, "net_spin_moment_μB_per_formula_unit": 1.78}, "list_of_orders": [{"order": "parallel spins", "energy_meV_per_magnetic_atom": 0}, {"order": "spins opposed in none of the Co–Co pairs at 2.33 Å, none at 3.45 Å and all at 5.44 Å", "energy_meV_per_magnetic_atom": 3.7}, {"order": "spins opposed in 1/4 of the Co–Co pairs at 2.33 Å, none at 3.45 Å and all at 5.44 Å", "energy_meV_per_magnetic_atom": 53}, {"order": "spins opposed in none of the Co–Co pairs at 2.33 Å, all at 3.45 Å and none at 5.44 Å", "energy_meV_per_magnetic_atom": 70}, {"order": "spins opposed in all of the Co–Co pairs at 2.33 Å, none at 3.45 Å and none at 5.44 Å", "energy_meV_per_magnetic_atom": 131}]}, "ground_state": {"method": "r²SCAN", "program": "dft", "energy_above_hull_meV_per_atom": 62}, "notes_on_the_results": {"notes": ["By their coarse meshes of k-points, the list's energies can be several meV off.", "The polarisation is averaged over about 0.1 eV, and is negative since it favours the minority spin.", "The magnetic order is undecided, since the lowest states are too close to rank with confidence. One of them has opposed spins and no net moment, and the values are for another.", "This is the lowest state found from 14 collinear starts. The list's distances and energies, per Co, are from rougher runs with fewer k-points, on the structure relaxed from parallel spins. With the two compared states relaxed and with the full k-points, the best other state lies 3.9 meV per Co higher. The list leaves out further states, from +72 up."]}}